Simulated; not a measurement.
{"formula": "SmBiW2O9", "space_group": "Pnma", "property": "the gap in a hybrid made for molecules, with unscreened exchange at long range", "method": {"name": "a long-range corrected hybrid, starting from the crystal as relaxed in r²SCAN", "program": "dft", "settings": {"hybrid": "CAM-B3LYP"}, "run_in": "CAM-B3LYP", "as_run": ["The DFT code calculated the crystal as relaxed in r²SCAN, with no atom moved, in CAM-B3LYP, which has 19% exact exchange at short range and 65% at long range, with parameters fitted to molecules."], "in_general": "CAM-B3LYP (Yanai et al., 2004) and LC-ωPBE (Vydrov and Scuseria, 2006) lack a crystal's screening. Spin–orbit coupling and zero-point motion are left out. Allowing for those, in our tests CAM-B3LYP's gaps were 1 to 3 eV too wide in semiconductors and main-group oxides, and LC-ωPBE's 4 to 5, reaching 5 and 7 with partly filled d shells. CAM-B3LYP was within about 1 eV in alkali halides and alkaline-earth fluorides. The DFT code gives the levels and the moments. Our own scripts find the band edges, taking levels between the k-mesh's points from a like hybrid of shorter range.", "caveats": ["The 4f electrons of Sm are held in the core, so these bands lack their levels, some of which may really lie inside a gap.", "Spin–orbit coupling, which is left out, may narrow this gap. In our tests on 266 insulators with bismuth, pooled over methods from PBE and r²SCAN to hybrids and G₀W₀, it took 0.45 eV off the gap in the median, and up to 1.7.", "Our PAW files hold the 4f electrons of Sm in the core, as those of a trivalent ion, so its 4f moments and levels are left out unless a method treats that shell by name."]}, "notes": ["The DFT code calculated the crystal as relaxed in r²SCAN, with no atom moved, in CAM-B3LYP, which has 19% exact exchange at short range and 65% at long range, with parameters fitted to molecules.", "The 4f electrons of Sm are held in the core, so these bands lack their levels, some of which may really lie inside a gap."], "values": {"band_gap_by_CAM-B3LYP_in_eV": 7.34}, "structure": {"cell": {"a": 32.444, "b": 5.67, "c": 4.005}, "sites": [["Sm", "4c", 0.167, 0.25, 0.2313], ["Bi", "4c", 0.0273, 0.25, 0.8032], ["W", "4c", 0.2938, 0.25, 0.2962], ["W", "4c", 0.422, 0.25, 0.7955], ["O", "4c", 0.24, 0.25, 0.2226], ["O", "4c", 0.2978, 0.25, 0.7402], ["O", "4c", 0.4277, 0.25, 0.2397], ["O", "8d", 0.0284, 0.5228, 0.2332], ["O", "8d", 0.1114, 0.5041, 0.2325], ["O", "8d", 0.1789, 0.0237, 0.7271]], "relaxed_in": "r²SCAN", "starting_structure": "a measured one from the Crystallography Open Database"}, "notes_on_the_results": {"notes": ["Band gap (CAM-B3LYP): 7.34 eV, indirect, from a point near k = (0, 0.31, 0) to a point near k = (0, 0, 0.41). The least direct gap is 7.51 eV, at a point near k = (0, 0, 0.44). Spin–orbit coupling, which is left out, may narrow this gap. In our tests on 266 insulators with bismuth, pooled over methods from PBE and r²SCAN to hybrids and G₀W₀, it took 0.45 eV off the gap in the median, and up to 1.7. r²SCAN's own gap is 3.50 eV, from a point near k = (0.35, 0.35, 0.5) to Γ, and its least direct gap is 3.67 eV. Here k is in the reciprocal axes of the conventional cell."]}, "run_times": {"this_calculation": ["CAM-B3LYP single point (52 atoms, 18 k-points): 4.2 min on 32 vCPUs (AMD EPYC).", "The DFT code, double-range-separated hybrid single point with band energies (52 atoms, 18 k-points, bands at 11 k-points): 16 min on 32 vCPUs (AMD EPYC).", "Together these used 11 vCPU-hours."]}}